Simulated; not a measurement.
{"formula": "Au2AgIn", "space_group": "Pmmn", "property": "band gap", "method": {"name": "HSE06, without phonons or spin–orbit coupling", "program": "dft", "known_error": "In our tests HSE06 closed several narrow gaps, of up to 0.3 eV, and an optical one of 0.75 eV. A zero can also be false where the real crystal has a lower symmetry."}, "values": {"band_gap_eV": 0.0, "band_gap_with_spin_orbit_eV": null}, "structure": {"origin_choice": 2, "cell": {"a": 4.771, "b": 6.235, "c": 4.944}, "sites": [["Au", "4e", 0.25, 0.0016, 0.1851], ["Ag", "2a", 0.25, 0.25, 0.6856], ["In", "2b", 0.25, 0.75, 0.6899]], "relaxed_in": "r²SCAN", "starting_structure": "a calculated one from the Alexandria database"}, "ground_state": {"method": "r²SCAN", "program": "dft", "energy_above_hull_meV_per_atom": 20, "band_gap_eV": 0.0, "band_gap_with_spin_orbit_eV": 0.0, "magnetic_order": "none"}, "notes_on_the_results": {"notes": ["HSE06 with spin–orbit coupling wasn't run, since so plain a metal would have no gap with it either."]}, "run_times": {"this_property": ["HSE06 single point with band energies (8 atoms, 108 k-points, bands at 9 k-points): 25 s on 16 vCPUs (AMD EPYC)."]}}